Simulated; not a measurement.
{"material": "monolayer HfSe₂ on Os(0001)", "family": "contacts to monolayer semiconductors", "design": {"channel": "HfSe2", "contact": "Os", "face": null}, "system": "monolayer HfSe₂ on Os(0001)", "channel": "HfSe₂", "contact": "Os", "contact_structure": "hcp", "contact_face": "(0001)", "method": "One unstrained sheet on a slab of the contact, relaxed in r²SCAN+rVV10 by our DFT code, with 0.1 eV of Gaussian smearing, from a structure that the learned potential PET-MAD had chosen and relaxed. The free sheet's HSE06 band edges, with spin–orbit shifts from r²SCAN in VASP, are placed by the electrostatic potential at the sheet's innermost atoms. The values are the cells' weighted mean.", "check_against_measurements": {"summary": "Against published spectra of 18 monolayers on clean conductors (such as those of Bruix et al.), hole barriers were 0.20 eV off (root mean square, and 0.64 at worst), and the change from one channel to another 0.13 eV off, while three monolayer transistors' electron barriers (Xing et al. and Liu et al.) were 0.16 to 0.63 eV under the calculated ones. The change from one contact to another is much less sure: in those spectra it was 0.23 eV off, no better than predicting no change (0.20), and in devices, mostly of thicker flakes that were calculated as one sheet, it was 0.34 eV off against 0.42, a gain that rests on one laboratory's series, with only 5 of 14 large calculated changes measured at half their size or more. One more measured contact gave no result, as its relaxation didn't settle. A later comparison, with one spectrum each of MoSSe, WSSe, PtTe₂, phosphorene, arsenene and PbI₂ (such as that of Sakano et al.), was worse: their hole barriers were 0.38 eV off (0.73 for phosphorene), and a change of channel 0.41 eV, against 0.73 for predicting none. Beyond those, only the dichalcogenides of Mo and W, PtSe₂, InSe and GaSe were compared. The other properties, the metallic compounds and most of the other contacts weren't.", "properties": {"electron barrier": {"bar": "missed, with an error of 0.23 eV in a change of contact in spectra, against 0.20 for predicting no change, though it met the bar in devices and, over all the spectra, for a change of channel", "least_change_taken_as_resolved": "0.45 eV"}, "hole barrier": {"bar": "missed, with an error of 0.23 eV in a change of contact in spectra, against 0.20 for predicting no change, though it met the bar in devices and, over all the spectra, for a change of channel", "least_change_taken_as_resolved": "0.45 eV"}}, "failed": {"a barrier's change between two contacts, against spectra": "an error in a change of 0.23 eV, against a bar of 0.40 and 0.20 for predicting no change, though it beat that against devices"}}, "limits": "This is an ideal, clean and static contact to an undoped sheet, unlike a metal that is evaporated straight onto one. The free sheet's edges are moved rigidly, which leaves out the contact's screening of the gap and the mixing of their states. Barriers read from transistors can be far lower. Only pure Fe, Co and Ni have spin, and no charge density wave is looked for, though a contact's free top layer can relax into one. The sheet can shift one thin slab's work function by up to about 0.3 eV.", "caution": "Some of these results are doubtful; see the notes after them.", "definitions": "The electron barrier is the sheet's conduction edge less the Fermi level, and the hole barrier the Fermi level less its valence edge. The spacing is between the two facing planes of atoms. The work of separation parts the two without letting either relax.", "free_sheet": {"structure": "1T", "lattice_A": [3.754, 3.754], "ionisation_energy_eV": 5.908, "electron_affinity_eV": 4.772}, "values": {"electron_barrier_eV": 0.306, "hole_barrier_eV": 0.83, "work_function_of_slab_underside_eV": 5.46, "vacuum_level_change_on_adding_sheet_eV": -0.654, "rigid_work_of_separation_J_per_m2": 1.26, "spacing_between_outer_planes_A": 2.439}, "cells": [{"contact_thickness": "5 planes", "contact_strains": [0.0088, 0.0088], "area_A2": 85.45, "weight": 0.5, "values": {"electron_barrier_eV": 0.297, "hole_barrier_eV": 0.839, "work_function_of_slab_underside_eV": 5.447, "vacuum_level_change_on_adding_sheet_eV": -0.631, "rigid_work_of_separation_J_per_m2": 1.243, "spacing_between_outer_planes_A": 2.441}, "largest_force_eV_per_A": 0.019, "structure_from_learned_potential": {"cell_A": [[-1.877, 9.754, 0.0], [-7.509, -6.503, 0.0], [0.0, 0.0, 28.264]], "symbols": ["Hf", "Se", "Se", "Hf", "Se", "Se", "Hf", "Se", "Se", "Hf", "Se", "Se", "Hf", "Se", "Se", "Hf", "Se", "Se", "Hf", "Se", "Se", "Os", "Os", "Os", "Os", "Os", "Os", "Os", "Os", "Os", "Os", "Os", "Os", "Os", "Os", "Os", "Os", "Os", "Os", "Os", "Os", "Os", "Os", "Os", "Os", "Os", "Os", "Os", "Os", "Os", "Os", "Os", "Os", "Os", "Os", "Os", "Os", "Os", "Os", "Os", "Os", "Os", "Os", "Os", "Os", "Os", "Os", "Os", "Os", "Os", "Os", "Os", "Os", "Os", "Os", "Os", "Os", "Os", "Os", "Os", "Os", "Os", "Os", "Os", "Os", "Os"], "positions_A": [[-9.831, 0.641, 19.771], [-9.762, 2.912, 21.106], [-7.992, 1.583, 18.009], [-11.714, 3.898, 19.606], [-11.707, 6.028, 21.262], [-9.941, 5.112, 18.005], [-7.946, 3.913, 19.398], [-7.906, 5.988, 21.107], [-5.912, 5.041, 18.004], [-9.841, 7.177, 19.767], [-9.775, 9.353, 21.264], [-8.037, 8.216, 18.041], [-4.174, 3.918, 19.763], [-4.236, 6.106, 21.264], [-2.314, 4.998, 18.14], [-6.077, 7.181, 19.607], [-6.068, 9.332, 21.148], [-4.119, 8.184, 18.04], [-7.93, 10.412, 19.607], [-8.045, 12.594, 21.105], [-6.052, 11.589, 18.035], [0.014, 0.003, 15.472], [-1.134, 2.477, 15.53], [-2.738, 0.25, 15.477], [-4.334, -2.005, 15.478], [-5.923, -4.264, 15.472], [-2.31, 5.002, 15.572], [-3.914, 2.723, 15.531], [-5.488, 0.505, 15.479], [-7.043, -1.75, 15.531], [-3.484, 7.53, 15.531], [-5.086, 5.245, 15.53], [-6.65, 3.01, 15.471], [-8.22, 0.779, 15.53], [-1.444, -0.667, 13.43], [-2.599, 1.834, 13.43], [-4.188, -0.417, 13.43], [-5.776, -2.668, 13.43], [-7.364, -4.919, 13.43], [-3.754, 4.335, 13.43], [-5.343, 2.084, 13.43], [-6.931, -0.167, 13.43], [-1.011, 4.085, 13.43], [-4.91, 6.836, 13.43], [-6.498, 4.585, 13.43], [-8.086, 2.334, 13.43], [-2.166, 6.586, 13.43], [0.0, 0.0, 11.255], [-1.155, 2.501, 11.255], [-2.744, 0.25, 11.255], [-4.332, -2.001, 11.255], [-5.92, -4.252, 11.255], [-2.31, 5.002, 11.255], [-3.899, 2.751, 11.255], [-5.487, 0.5, 11.255], [-7.076, -1.751, 11.255], [-3.466, 7.503, 11.255], [-5.054, 5.252, 11.255], [-6.642, 3.001, 11.255], [-8.231, 0.75, 11.255], [-1.444, -0.667, 9.078], [-2.599, 1.834, 9.078], [-4.188, -0.417, 9.078], [-5.776, -2.668, 9.078], [-7.364, -4.919, 9.078], [-3.754, 4.335, 9.078], [-5.343, 2.084, 9.078], [-6.931, -0.167, 9.078], [-1.011, 4.085, 9.078], [-4.91, 6.836, 9.078], [-6.498, 4.585, 9.078], [-8.086, 2.334, 9.078], [-2.166, 6.586, 9.078], [0.0, 0.0, 7.0], [-1.155, 2.501, 7.0], [-2.744, 0.25, 7.0], [-4.332, -2.001, 7.0], [-5.92, -4.252, 7.0], [-2.31, 5.002, 7.0], [-3.899, 2.751, 7.0], [-5.487, 0.5, 7.0], [-7.076, -1.751, 7.0], [-3.466, 7.503, 7.0], [-5.054, 5.252, 7.0], [-6.642, 3.001, 7.0], [-8.231, 0.75, 7.0]]}, "structure_after_dft": {"cell_A": [[-1.877, 9.754, 0.0], [-7.509, -6.503, 0.0], [0.0, 0.0, 28.264]], "symbols": ["Hf", "Se", "Se", "Hf", "Se", "Se", "Hf", "Se", "Se", "Hf", "Se", "Se", "Hf", "Se", "Se", "Hf", "Se", "Se", "Hf", "Se", "Se", "Os", "Os", "Os", "Os", "Os", "Os", "Os", "Os", "Os", "Os", "Os", "Os", "Os", "Os", "Os", "Os", "Os", "Os", "Os", "Os", "Os", "Os", "Os", "Os", "Os", "Os", "Os", "Os", "Os", "Os", "Os", "Os", "Os", "Os", "Os", "Os", "Os", "Os", "Os", "Os", "Os", "Os", "Os", "Os", "Os", "Os", "Os", "Os", "Os", "Os", "Os", "Os", "Os", "Os", "Os", "Os", "Os", "Os", "Os", "Os", "Os", "Os", "Os", "Os", "Os"], "positions_A": [[-9.864, 0.654, 19.689], [-9.698, 2.937, 20.926], [-7.999, 1.476, 17.894], [-11.707, 3.874, 19.542], [-11.68, 6.027, 21.159], [-10.033, 5.16, 17.89], [-7.95, 3.908, 18.995], [-7.917, 5.907, 20.926], [-5.823, 5.084, 17.887], [-9.812, 7.189, 19.687], [-9.8, 9.372, 21.163], [-7.993, 8.233, 17.935], [-4.176, 3.875, 19.68], [-4.251, 6.071, 21.16], [-2.316, 4.993, 18.096], [-6.099, 7.176, 19.542], [-6.073, 9.325, 21.071], [-4.168, 8.212, 17.932], [-7.922, 10.424, 19.544], [-8.111, 12.634, 20.924], [-6.061, 11.527, 17.927], [0.046, 0.025, 15.483], [-1.151, 2.487, 15.495], [-2.744, 0.242, 15.483], [-4.34, -1.997, 15.483], [-5.921, -4.303, 15.482], [-2.311, 5.002, 15.544], [-3.899, 2.731, 15.508], [-5.48, 0.505, 15.483], [-7.058, -1.741, 15.509], [-3.484, 7.513, 15.509], [-5.069, 5.255, 15.495], [-6.687, 3.028, 15.482], [-8.221, 0.761, 15.496], [-1.444, -0.667, 13.446], [-2.599, 1.834, 13.446], [-4.188, -0.417, 13.446], [-5.776, -2.668, 13.446], [-7.364, -4.919, 13.446], [-3.754, 4.335, 13.446], [-5.343, 2.084, 13.446], [-6.931, -0.167, 13.446], [-1.011, 4.085, 13.446], [-4.91, 6.836, 13.446], [-6.498, 4.585, 13.446], [-8.086, 2.334, 13.446], [-2.166, 6.586, 13.446], [0.0, 0.0, 11.28], [-1.155, 2.501, 11.28], [-2.744, 0.25, 11.28], [-4.332, -2.001, 11.28], [-5.92, -4.252, 11.28], [-2.31, 5.002, 11.28], [-3.899, 2.751, 11.28], [-5.487, 0.5, 11.28], [-7.076, -1.751, 11.28], [-3.466, 7.503, 11.28], [-5.054, 5.252, 11.28], [-6.642, 3.001, 11.28], [-8.231, 0.75, 11.28], [-1.444, -0.667, 9.118], [-2.599, 1.834, 9.118], [-4.188, -0.417, 9.118], [-5.776, -2.668, 9.118], [-7.364, -4.919, 9.118], [-3.754, 4.335, 9.118], [-5.343, 2.084, 9.118], [-6.931, -0.167, 9.118], [-1.011, 4.085, 9.118], [-4.91, 6.836, 9.118], [-6.498, 4.585, 9.118], [-8.086, 2.334, 9.118], [-2.166, 6.586, 9.118], [0.0, 0.0, 7.063], [-1.155, 2.501, 7.063], [-2.744, 0.25, 7.063], [-4.332, -2.001, 7.063], [-5.92, -4.252, 7.063], [-2.31, 5.002, 7.063], [-3.899, 2.751, 7.063], [-5.487, 0.5, 7.063], [-7.076, -1.751, 7.063], [-3.466, 7.503, 7.063], [-5.054, 5.252, 7.063], [-6.642, 3.001, 7.063], [-8.231, 0.75, 7.063]]}}, {"contact_thickness": "6 planes", "contact_strains": [0.0088, 0.0088], "area_A2": 85.45, "weight": 0.5, "values": {"electron_barrier_eV": 0.315, "hole_barrier_eV": 0.821, "work_function_of_slab_underside_eV": 5.473, "vacuum_level_change_on_adding_sheet_eV": -0.676, "rigid_work_of_separation_J_per_m2": 1.278, "spacing_between_outer_planes_A": 2.437}, "largest_force_eV_per_A": 0.039, "structure_from_learned_potential": {"cell_A": [[-1.877, 9.754, 0.0], [-7.509, -6.503, 0.0], [0.0, 0.0, 30.426]], "symbols": ["Hf", "Se", "Se", "Hf", "Se", "Se", "Hf", "Se", "Se", "Hf", "Se", "Se", "Hf", "Se", "Se", "Hf", "Se", "Se", "Hf", "Se", "Se", "Os", "Os", "Os", "Os", "Os", "Os", "Os", "Os", "Os", "Os", "Os", "Os", "Os", "Os", "Os", "Os", "Os", "Os", "Os", "Os", "Os", "Os", "Os", "Os", "Os", "Os", "Os", "Os", "Os", "Os", "Os", "Os", "Os", "Os", "Os", "Os", "Os", "Os", "Os", "Os", "Os", "Os", "Os", "Os", "Os", "Os", "Os", "Os", "Os", "Os", "Os", "Os", "Os", "Os", "Os", "Os", "Os", "Os", "Os", "Os", "Os", "Os", "Os", "Os", "Os", "Os", "Os", "Os", "Os", "Os", "Os", "Os", "Os", "Os", "Os", "Os", "Os", "Os"], "positions_A": [[-14.601, 0.422, 21.923], [-14.533, 2.598, 23.422], [-12.795, 1.462, 20.199], [-16.468, 3.639, 21.933], [-16.4, 5.912, 23.265], [-14.631, 4.582, 20.168], [-12.69, 3.658, 21.764], [-12.806, 5.84, 23.263], [-10.812, 4.838, 20.195], [-14.585, 6.913, 21.556], [-14.545, 8.988, 23.265], [-12.548, 8.041, 20.164], [-8.966, 3.647, 21.765], [-8.956, 5.778, 23.421], [-7.193, 4.86, 20.162], [-10.81, 6.92, 21.924], [-10.874, 9.107, 23.426], [-8.953, 7.999, 20.298], [-12.714, 10.181, 21.767], [-12.706, 12.333, 23.308], [-10.756, 11.183, 20.201], [0.006, -0.001, 17.636], [-1.17, 2.472, 17.689], [-2.744, 0.254, 17.636], [-4.299, -2.0, 17.689], [-5.899, -4.276, 17.688], [-2.343, 4.995, 17.688], [-3.906, 2.759, 17.63], [-5.476, 0.529, 17.688], [-7.075, -1.751, 17.73], [-3.468, 7.499, 17.636], [-5.057, 5.24, 17.629], [-6.629, 3.004, 17.63], [-8.25, 0.777, 17.689], [-1.444, -0.667, 15.589], [-2.599, 1.834, 15.589], [-4.188, -0.417, 15.589], [-5.776, -2.668, 15.589], [-7.364, -4.919, 15.589], [-3.754, 4.335, 15.589], [-5.343, 2.084, 15.589], [-6.931, -0.167, 15.589], [-1.011, 4.085, 15.589], [-4.91, 6.836, 15.589], [-6.498, 4.585, 15.589], [-8.086, 2.334, 15.589], [-2.166, 6.586, 15.589], [0.0, 0.0, 13.41], [-1.155, 2.501, 13.41], [-2.744, 0.25, 13.41], [-4.332, -2.001, 13.41], [-5.92, -4.252, 13.41], [-2.31, 5.002, 13.41], [-3.899, 2.751, 13.41], [-5.487, 0.5, 13.41], [-7.076, -1.751, 13.41], [-3.466, 7.503, 13.41], [-5.054, 5.252, 13.41], [-6.642, 3.001, 13.41], [-8.231, 0.75, 13.41], [-1.444, -0.667, 11.258], [-2.599, 1.834, 11.258], [-4.188, -0.417, 11.258], [-5.776, -2.668, 11.258], [-7.364, -4.919, 11.258], [-3.754, 4.335, 11.258], [-5.343, 2.084, 11.258], [-6.931, -0.167, 11.258], [-1.011, 4.085, 11.258], [-4.91, 6.836, 11.258], [-6.498, 4.585, 11.258], [-8.086, 2.334, 11.258], [-2.166, 6.586, 11.258], [0.0, 0.0, 9.078], [-1.155, 2.501, 9.078], [-2.744, 0.25, 9.078], [-4.332, -2.001, 9.078], [-5.92, -4.252, 9.078], [-2.31, 5.002, 9.078], [-3.899, 2.751, 9.078], [-5.487, 0.5, 9.078], [-7.076, -1.751, 9.078], [-3.466, 7.503, 9.078], [-5.054, 5.252, 9.078], [-6.642, 3.001, 9.078], [-8.231, 0.75, 9.078], [-1.444, -0.667, 7.0], [-2.599, 1.834, 7.0], [-4.188, -0.417, 7.0], [-5.776, -2.668, 7.0], [-7.364, -4.919, 7.0], [-3.754, 4.335, 7.0], [-5.343, 2.084, 7.0], [-6.931, -0.167, 7.0], [-1.011, 4.085, 7.0], [-4.91, 6.836, 7.0], [-6.498, 4.585, 7.0], [-8.086, 2.334, 7.0], [-2.166, 6.586, 7.0]]}, "structure_after_dft": {"cell_A": [[-1.877, 9.754, 0.0], [-7.509, -6.503, 0.0], [0.0, 0.0, 30.426]], "symbols": ["Hf", "Se", "Se", "Hf", "Se", "Se", "Hf", "Se", "Se", "Hf", "Se", "Se", "Hf", "Se", "Se", "Hf", "Se", "Se", "Hf", "Se", "Se", "Os", "Os", "Os", "Os", "Os", "Os", "Os", "Os", "Os", "Os", "Os", "Os", "Os", "Os", "Os", "Os", "Os", "Os", "Os", "Os", "Os", "Os", "Os", "Os", "Os", "Os", "Os", "Os", "Os", "Os", "Os", "Os", "Os", "Os", "Os", "Os", "Os", "Os", "Os", "Os", "Os", "Os", "Os", "Os", "Os", "Os", "Os", "Os", "Os", "Os", "Os", "Os", "Os", "Os", "Os", "Os", "Os", "Os", "Os", "Os", "Os", "Os", "Os", "Os", "Os", "Os", "Os", "Os", "Os", "Os", "Os", "Os", "Os", "Os", "Os", "Os", "Os", "Os"], "positions_A": [[-14.577, 0.435, 21.852], [-14.552, 2.624, 23.315], [-12.751, 1.473, 20.078], [-16.498, 3.65, 21.856], [-16.311, 5.955, 23.022], [-14.651, 4.426, 20.045], [-12.67, 3.668, 21.685], [-12.899, 5.892, 23.02], [-10.828, 4.776, 20.071], [-14.587, 6.909, 20.988], [-14.552, 8.878, 23.022], [-12.407, 8.096, 20.039], [-8.966, 3.614, 21.683], [-8.928, 5.767, 23.312], [-7.321, 4.948, 20.039], [-10.811, 6.88, 21.848], [-10.898, 9.074, 23.313], [-8.954, 7.994, 20.255], [-12.741, 10.187, 21.684], [-12.71, 12.326, 23.226], [-10.798, 11.215, 20.079], [-0.002, -0.011, 17.637], [-1.161, 2.481, 17.661], [-2.733, 0.254, 17.638], [-4.311, -1.996, 17.662], [-5.913, -4.264, 17.645], [-2.325, 5.001, 17.645], [-3.941, 2.782, 17.64], [-5.481, 0.512, 17.646], [-7.076, -1.751, 17.694], [-3.474, 7.51, 17.637], [-5.06, 5.201, 17.639], [-6.594, 3.022, 17.64], [-8.246, 0.766, 17.662], [-1.444, -0.667, 15.597], [-2.599, 1.834, 15.597], [-4.188, -0.417, 15.597], [-5.776, -2.668, 15.597], [-7.364, -4.919, 15.597], [-3.754, 4.335, 15.597], [-5.343, 2.084, 15.597], [-6.931, -0.167, 15.597], [-1.011, 4.085, 15.597], [-4.91, 6.836, 15.597], [-6.498, 4.585, 15.597], [-8.086, 2.334, 15.597], [-2.166, 6.586, 15.597], [0.0, 0.0, 13.456], [-1.155, 2.501, 13.456], [-2.744, 0.25, 13.456], [-4.332, -2.001, 13.456], [-5.92, -4.252, 13.456], [-2.31, 5.002, 13.456], [-3.899, 2.751, 13.456], [-5.487, 0.5, 13.456], [-7.076, -1.751, 13.456], [-3.466, 7.503, 13.456], [-5.054, 5.252, 13.456], [-6.642, 3.001, 13.456], [-8.231, 0.75, 13.456], [-1.444, -0.667, 11.273], [-2.599, 1.834, 11.273], [-4.188, -0.417, 11.273], [-5.776, -2.668, 11.273], [-7.364, -4.919, 11.273], [-3.754, 4.335, 11.273], [-5.343, 2.084, 11.273], [-6.931, -0.167, 11.273], [-1.011, 4.085, 11.273], [-4.91, 6.836, 11.273], [-6.498, 4.585, 11.273], [-8.086, 2.334, 11.273], [-2.166, 6.586, 11.273], [0.0, 0.0, 9.139], [-1.155, 2.501, 9.139], [-2.744, 0.25, 9.139], [-4.332, -2.001, 9.139], [-5.92, -4.252, 9.139], [-2.31, 5.002, 9.139], [-3.899, 2.751, 9.139], [-5.487, 0.5, 9.139], [-7.076, -1.751, 9.139], [-3.466, 7.503, 9.139], [-5.054, 5.252, 9.139], [-6.642, 3.001, 9.139], [-8.231, 0.75, 9.139], [-1.444, -0.667, 7.076], [-2.599, 1.834, 7.076], [-4.188, -0.417, 7.076], [-5.776, -2.668, 7.076], [-7.364, -4.919, 7.076], [-3.754, 4.335, 7.076], [-5.343, 2.084, 7.076], [-6.931, -0.167, 7.076], [-1.011, 4.085, 7.076], [-4.91, 6.836, 7.076], [-6.498, 4.585, 7.076], [-8.086, 2.334, 7.076], [-2.166, 6.586, 7.076]]}}], "notes_on_the_results": {"notes": ["the sheet is chemically bound, by over 1 J/m², so mixed states may lie in its gap, and the barriers only say where the free sheet's edges would lie"]}, "run_times": ["starting structure from the learned potential PET-MAD, 2 runs (86 to 99 atoms): 43 to 46 s each on 16 vCPUs (Intel Xeon).", "r²SCAN+rVV10 relaxation in our DFT code (86 atoms): 697 s on 16 vCPUs (AMD EPYC).", "r²SCAN+rVV10 single point in our DFT code, 2 runs (86 to 99 atoms): 157 to 309 s each on 60 vCPUs (AMD EPYC).", "r²SCAN+rVV10 single points on the whole and its two parts in our DFT code (86 atoms): 161 s on 16 vCPUs (AMD EPYC).", "r²SCAN+rVV10 relaxation in our DFT code (99 atoms): 436 s on 60 vCPUs (AMD EPYC).", "r²SCAN+rVV10 single points on the whole and its two parts in our DFT code (99 atoms): 135 s on 60 vCPUs (AMD EPYC)."]}